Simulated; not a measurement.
{"formula": "Cu3PS4", "space_group": "Pmn2_1", "property": "relaxed structure and ground state", "method": {"name": "vdW-DF2", "program": "VASP 6.6.1", "in_general": "The crystal is relaxed with density functional theory in VASP, a plane-wave PAW code, using vdW-DF2, a nonlocal van der Waals functional, with spin. DFT starts from a learned potential's guess (PET-MAD or PET-OMat) where that lies near the starting structure, and from the starting structure too where the guess goes far. A few collinear magnetic orders are tried wherever a moment survives, and the relaxation keeps the starting symmetry unless such an order lowers it. All this is at 0 K, for perfectly ordered crystals, without zero-point energy, spin–orbit coupling or a Hubbard U. VASP gives the energies, forces and stresses, and our own optimiser moves the atoms and the cell, with the stress corrected for the finite cutoff."}, "values": {"volume_Å3_per_atom": 19.44, "density_g_per_cm3": 3.73, "formation_energy_eV_per_atom": -0.318, "band_gap_eV": 0.5, "least_direct_gap_eV": 0.53, "magnetic_order": "none"}, "structure": {"cell": {"a": 7.541, "b": 6.562, "c": 6.287}, "sites": [["Cu", "2a", 0, 0.1513, 0], ["Cu", "4b", 0.247, 0.3253, 0.4941], ["P", "2a", 0, 0.8253, 0.5037], ["S", "2a", 0, 0.1323, 0.622], ["S", "2a", 0, 0.821, 0.1622], ["S", "4b", 0.2345, 0.6694, 0.6187]], "relaxed_in": "vdW-DF2", "starting_structure": "a measured one from the Crystallography Open Database", "before_relaxation": {"space_group": "Pmn2_1", "cell": {"a": 7.282, "b": 6.339, "c": 6.075}, "sites": [["Cu", "2a", 0, 0.1475, 0], ["Cu", "4b", 0.2456, 0.3216, 0.489], ["P", "2a", 0, 0.8234, 0.5016], ["S", "2a", 0, 0.1281, 0.6193], ["S", "2a", 0, 0.8175, 0.1601], ["S", "4b", 0.233, 0.668, 0.6119]]}}, "measured": ["Measured at an unlisted temperature: a = 7.282 Å, b = 6.339 Å and c = 6.075 Å (Zeitschrift für Kristallographie 217, 51, 2002; COD 8104123). The relaxed volume is 10.9% larger. In the measured cell, the relaxed fractional coordinates put every atom within 0.04 Å of its measured place."], "notes_on_the_results": {"notes": ["Relaxed Cu₃PS₄: space group Pmn2_1, 16 atoms in the primitive cell, 19.44 Å³ per atom, 3.73 g/cm³", "Neighbours: Cu1 has 4 S (1 at 2.38, 1 at 2.40 and 2 at 2.44 Å) [CuS₄ tetrahedron]. Cu2 has 4 S (1 at 2.36, 1 at 2.38 and 2 at 2.39 Å) [CuS₄ tetrahedron, angles 105 to 114°]. P has 4 S (2 at 2.15 and 2 at 2.17 Å). S1 has 1 P at 2.15 Å and 3 Cu (1 at 2.38 and 2 at 2.39 Å). S2 has 1 P at 2.15 Å and 3 Cu (2 at 2.38 and 1 at 2.40 Å). S3 has 1 P at 2.17 Å and 3 Cu (1 at 2.36, 1 at 2.39 and 1 at 2.44 Å). The shortest Cu–Cu distance is 3.66 Å.", "Formation energy: −0.318 eV per atom, from fcc Cu (space group Fm-3m), black P (space group Cmce; measured enthalpies usually start from red P or else from white P, which lies higher) and orthorhombic S₈ (space group Fddd).", "Magnetism: no moments survive from a start with parallel spins.", "Band gap (vdW-DF2): 0.50 eV, indirect, from the zone-boundary point k = (0, 0.5, 0) to Γ. The least direct gap is 0.53 eV, at Γ. Here k is in the reciprocal axes of the conventional cell."]}, "run_times": {"this_calculation": ["VASP, vdW-DF2 single point, 3 runs (16 atoms): from 39 s (3×3×3 k-mesh, spin-polarised, light settings) to 74 s (72 k-points) on 32 vCPUs, summing to 3.1 min.", "The learned potential PET-OMat, finite-difference Hessian to precondition DFT's relaxation (16 atoms): 11 s on 4 vCPUs (AMD EPYC).", "VASP, vdW-DF2 relaxation (16 atoms, 36 k-points, 4 steps): 2.3 min on 32 vCPUs (Intel Xeon).", "VASP, vdW-DF2 single point with band energies (16 atoms, 72 k-points, bands at 103 k-points): 3.2 min on 32 vCPUs (AMD EPYC).", "Together these used 4.6 vCPU-hours."]}}